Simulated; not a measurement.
{"fragment": "SiH2", "formula": "SiH2", "face": "NiSi(111)", "about": "Part of a network of reactions for the thermal atomic layer deposition of NiSi on itself. The slab was cut from the crystal at rev-vdW-DF2's lattice (a = 5.156, b = 3.364, c = 5.600 Å), and is 8.2 Å thick, with its lowest 57% of atoms held and Ni and Si outermost. In rev-vdW-DF2 it had the lowest surface energy, by only 1 to 3%, of 39 endings of 9 low-index faces that aren't polar, each in its smallest cell, at chemical potentials midway between those of the film's equilibria with its two neighbouring solids. In rev-vdW-DF2's tests of this slab with Cl, CO and an adatom, a finer k-mesh than the energies' moved an energy of adsorption by up to 0.01 eV (0.8%), a wider cell (where the site was the same) by 0.009 eV (0.7%), and more held layers by 0.03 eV (2.3%), where the percentages are of those energies' mean size.", "method": "Plane-wave PAW DFT. rev-vdW-DF2 made the structures and vibrations, from starts that learned potentials proposed, and r²SCAN+rVV10, optB88-vdW and RPBE are single points on those structures. optB88-vdW is close kin to rev-vdW-DF2, so their agreement shows little, and RPBE has no dispersion, so it binds large fragments too weakly. A star marks what is adsorbed. Each fragment is alone in its cell on a clean face, where a film that grows is crowded and rough. Energies are electronic, with no zero-point energy unless they say so. The slab is Ni42Si48, with its lowest 51 atoms held, in a cell of 1.16 nm² by 25 Å, with a dipole correction. Its k-mesh is 2×2 shifted for structures and 3×3 shifted for energies, which are extrapolated from a Gaussian smearing of 0.2 eV. Each energy had a search for lower electronic states. rev-vdW-DF2's also tested for a magnet, and the other methods have spin only where it found one. Free molecules and solids were relaxed in rev-vdW-DF2 too, in cells and meshes of their own, and each method has one cutoff for them and the slab. Atoms count as bonded within 1.22 times the sum of their covalent radii plus 0.1 Å, and hollows of different stacking aren't told apart. Wavenumbers are with the slab held still, so by the reduced mass the stretch of a bond to one of its atoms is too low, by up to about half where that atom is much the lighter.", "search": "The learned potential PET-MAD relaxed 32 starts, which were made by docking it at random sites. It then tried 16 changes to the lowest. Another learned potential relaxed 96 more starts. DFT relaxed 5 of the proposed structures.", "known_errors": ["Against 9 binding energies of H, O and small molecules on Ru, Rh and Ir, derived from measurements, the mean absolute error was 0.33 eV (29% of the mean size) in rev-vdW-DF2, 0.49 (43%) in r²SCAN+rVV10, 0.33 (29%) in optB88-vdW and 0.29 (25%) in RPBE. In rev-vdW-DF2, all of them were too strong. RPBE's error is mostly that of NH₃ and two alkanes, which it binds too weakly or not at all. In rev-vdW-DF2, 7 differences between them of over 0.2 eV (0.61 on average) were 25% off, and 100% had the right sign. So rev-vdW-DF2 missed our pass mark (0.2 eV and 25%, with differences under 50% off and 85% right in sign). Trends between faces are barely tested. No measured case had a halogen, a precursor or a large ligand, or was on Mo or a compound.", "A random 75 early fragments were searched again, about three times as hard and from another seed. In rev-vdW-DF2 that found a state over 0.1 eV lower (3% of a mean formation energy) in 6 of them, by at most 0.8 eV. The larger ones among them had had about 50 to 65 starts on PET-MAD, where later ones have 112."], "first_starts_that_became_something_else_on_PET-MAD": {"SiH* + H*": 1}, "formation_energy_eV": {"reaction": "SiH4(g) → SiH2* + H2(g)", "rev-vdW-DF2": -0.71, "r²SCAN+rVV10": -0.79, "optB88-vdW": -0.67, "RPBE": -0.4, "range": "0.39 eV, 61% of their mean size (0.12 eV without RPBE)", "signs": "agree"}, "in_rev-vdW-DF2": {"bonded": "Si to 2 Si", "bonds_to_the_slab_Å": {"Si1–Si(s)": [2.37, 2.41]}, "own_bonds_Å": {"Si1–H2": 1.5, "Si1–H3": 1.5}, "bader_charge_e": 0.06, "bader_charges_e": {"Si1": 1.34, "H2": -0.64, "H3": -0.64}, "work_function_eV": {"clean": 4.92, "with_it": 4.84}, "largest_move_of_a_slab_atom_Å": 0.21, "wavenumbers_cm-1": "96 234 294 416 496 590 891 2091 2112", "poses_and_their_eV_above_it_on_the_structures_mesh": [["Si to 2 Si", 0.0], ["Si to 1 Ni and 1 Si", 0.1], ["Si to 1 Ni and 3 Si", 0.18], ["Si to 2 Si", 0.21]], "structure_Å": "Si1 0.00 0.00 1.70; H2 -0.33 1.33 2.32; H3 0.14 -1.01 2.80; Si(s) -1.40 -0.75 -0.11; Si(s) 1.68 0.10 0.03"}, "run_times": ["a search for a fragment's poses with the learned potential PET-MAD (93 atoms): 233 s on 16 vCPUs (AMD EPYC).", "relaxations with a learned potential, and not DFT (93 atoms): 20 s on one shared H100.", "rev-vdW-DF2 relaxation of a slab, 6 runs (90 to 93 atoms): 40 to 110 s each on 16 vCPUs (AMD EPYC).", "rev-vdW-DF2 single point on a slab, with a search for lower electronic states, 3 runs (90 to 93 atoms): 27 to 339 s each on 16 vCPUs (AMD EPYC).", "r²SCAN+rVV10 single point on a slab, with a search for lower electronic states, 2 runs (90 to 93 atoms): 126 to 197 s each on 16 vCPUs (AMD EPYC).", "optB88-vdW single point on a slab, with a search for lower electronic states, 2 runs (90 to 93 atoms): 44 to 56 s each on 16 vCPUs (AMD EPYC).", "RPBE single point on a slab, with a search for lower electronic states, 2 runs (90 to 93 atoms): 29 to 36 s each on 16 vCPUs (AMD EPYC).", "rev-vdW-DF2 force constants of an adsorbate by finite differences in the DFT code (93 atoms): 361 s on 16 vCPUs (AMD EPYC)."]}